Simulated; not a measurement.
{"formula": "C4H6FO6Tb", "space_group": "C2/m", "property": "phonon spectrum", "method": {"name": "harmonic phonons by finite displacements in r²SCAN+rVV10", "program": "Our DFT code for the forces and phonopy 4.13 for the interpolation, with our own scripts for the force constants and sums", "known_error": "In our tests of r²SCAN, 11 of 136 crystals with a measured structure had an imaginary mode, and in 7 crystals whose lowest mode was at 20i to 73i cm⁻¹, VASP's lay within 9 cm⁻¹ of it."}, "notes": ["The force constants are from frozen waves at 6 distinct wavevectors, on a superlattice that is at least 13 Å across.", "The LO–TO splitting is from Born charges and ε∞ found by perturbation theory in our DFT code with r²SCAN.", "The optical frequencies at Γ are without the shift of the longitudinal modes.", "The zone's boundary is listed only where a wave doubles the cell.", "The dispersion's lines are in the reciprocal axes of the conventional cell, and run from Γ up to the wave that doubles the primitive cell. A point with * is interpolated, which is least sure for the lowest branches, and can make a real mode imaginary. At ζ = 0 the longitudinal modes have their shift for that direction. Only the lowest and the highest modes are listed, and … stands for the rest.", "A negative frequency is an imaginary one.", "Wavevectors q are in the reciprocal axes of the conventional cell. After ≡ comes the shortest equivalent one.", "Our tests of these vibrations against measurement had no crystal with a partly filled 4f shell in the core.", "The remaining notes are on the crystal's structure and ground state.", "Tb is calculated as trivalent, with its 4f electrons held in the core, so their moment and levels are left out. Its PAW file is pslibrary's, regenerated with an added f projector that was set by agreement with VASP.", "Tb's filled 4f level can really lie above the anions' bands, and narrow the gap greatly.", "The gap in r²SCAN+rVV10 is usually too narrow, unless a real 4f level lies inside it."], "caution": "Some of these results are doubtful; see the notes after them.", "values": {"has_imaginary_modes": true, "most_imaginary_frequency_cm-1": -130, "most_imaginary_at": "q = (1, 0, 0) ≡ (0, 1, 0)", "highest_frequency_cm-1": 3538, "optical_frequencies_at_gamma_cm-1": [-109, -71, 47, 60, 90, 92, 106, 108, 117, 125, 138, 138, 152, 158, 161, 163, 166, 176, 177, 194, 198, 201, 217, 220, 222, 228, 239, 245, 265, 277, 277, 281, 296, 313, 327, 336, 342, 348, 375, 385, 387, 403, 420, 480, 482, 558, 563, 568, 569, 581, 586, 694, 722, 729, 730, 734, 753, 793, 864, 945, 946, 966, 971, 1003, 1003, 1004, 1004, 1056, 1058, 1120, 1125, 1238, 1242, 1256, 1261, 1315, 1316, 1361, 1368, 1426, 1434, 1435, 1454, 1458, 1459, 1485, 1486, 1538, 1547, 1604, 1617, 1658, 1658, 3040, 3040, 3044, 3045, 3094, 3094, 3094, 3095, 3509, 3511, 3515, 3521], "highest_longitudinal_frequency_at_gamma_cm-1": 3538, "frequencies_at_zone_boundary_cm-1": {"q = (1, 0, 0) ≡ (0, 1, 0)": [-130, -97, 46, 65, 68, 70, 91, 104, 109, 110, 114, 115, 132, 144, 153, 155, 164, 172, 178, 178, 186, 186, 190, 207, 213, 216, 219, 220, 240, 246, 247, 249, 267, 282, 293, 297, 314, 336, 347, 360, 361, 372, 387, 388, 401, 423, 475, 477, 557, 558, 570, 572, 580, 587, 705, 722, 725, 726, 734, 743, 794, 872, 946, 950, 969, 970, 1001, 1003, 1008, 1010, 1054, 1056, 1121, 1133, 1237, 1243, 1257, 1259, 1311, 1316, 1366, 1367, 1418, 1434, 1439, 1458, 1458, 1460, 1482, 1485, 1543, 1571, 1585, 1593, 1707, 1715, 3039, 3040, 3044, 3046, 3094, 3094, 3095, 3095, 3510, 3517, 3518, 3520], "q = (1, 0, 1/2)": [-120, -109, 46, 65, 66, 79, 86, 96, 108, 121, 123, 132, 135, 137, 149, 160, 160, 161, 172, 176, 179, 185, 185, 214, 215, 217, 223, 229, 238, 245, 246, 246, 267, 280, 288, 315, 321, 339, 345, 349, 357, 368, 387, 387, 408, 422, 475, 476, 556, 559, 570, 572, 582, 586, 709, 724, 724, 726, 730, 743, 797, 870, 947, 948, 967, 971, 1000, 1004, 1008, 1011, 1053, 1058, 1124, 1129, 1238, 1243, 1257, 1259, 1312, 1316, 1366, 1368, 1419, 1433, 1441, 1457, 1458, 1460, 1484, 1486, 1547, 1567, 1586, 1593, 1690, 1725, 3040, 3040, 3045, 3046, 3094, 3095, 3095, 3095, 3511, 3517, 3518, 3519], "q = (0, 0, 1/2)": [-117, -65, 27, 36, 42, 48, 62, 83, 93, 105, 112, 113, 127, 137, 141, 142, 147, 161, 163, 180, 182, 189, 194, 201, 204, 212, 217, 225, 235, 235, 242, 265, 271, 280, 286, 292, 315, 339, 339, 348, 350, 369, 387, 397, 400, 434, 481, 482, 561, 561, 568, 569, 582, 587, 693, 720, 733, 734, 734, 751, 813, 864, 945, 946, 968, 971, 1002, 1003, 1003, 1006, 1057, 1057, 1122, 1123, 1239, 1241, 1256, 1261, 1314, 1316, 1362, 1366, 1428, 1434, 1438, 1454, 1458, 1460, 1485, 1486, 1542, 1546, 1602, 1619, 1660, 1662, 3040, 3040, 3045, 3045, 3094, 3094, 3094, 3095, 3509, 3511, 3515, 3530], "q = (1/2, 1/2, 1/2)": [-85, -65, 32, 58, 64, 65, 83, 97, 98, 107, 115, 122, 126, 137, 138, 148, 159, 161, 168, 170, 177, 178, 188, 193, 202, 214, 218, 229, 236, 243, 252, 259, 269, 274, 316, 317, 318, 335, 342, 352, 353, 361, 377, 386, 394, 421, 477, 477, 560, 563, 572, 575, 580, 584, 699, 722, 727, 729, 737, 751, 790, 868, 950, 951, 966, 968, 1003, 1003, 1005, 1007, 1055, 1058, 1124, 1127, 1239, 1241, 1258, 1259, 1316, 1318, 1363, 1365, 1425, 1433, 1438, 1454, 1460, 1464, 1483, 1485, 1539, 1554, 1610, 1620, 1667, 1702, 3040, 3040, 3044, 3045, 3094, 3094, 3095, 3095, 3511, 3513, 3514, 3531], "q = (1/2, 1/2, 0)": [-81, -70, 38, 55, 55, 58, 84, 99, 103, 105, 108, 123, 133, 136, 141, 151, 154, 159, 159, 166, 179, 181, 191, 193, 202, 220, 221, 233, 234, 238, 254, 267, 269, 270, 315, 316, 320, 324, 337, 352, 360, 366, 380, 385, 395, 419, 476, 478, 560, 564, 572, 575, 580, 584, 698, 722, 725, 730, 738, 750, 796, 866, 951, 951, 966, 968, 1003, 1003, 1006, 1006, 1056, 1057, 1121, 1132, 1240, 1241, 1258, 1259, 1315, 1319, 1362, 1365, 1423, 1434, 1438, 1454, 1461, 1462, 1484, 1484, 1539, 1554, 1609, 1624, 1678, 1685, 3040, 3040, 3044, 3045, 3094, 3094, 3095, 3095, 3512, 3513, 3515, 3525]}, "dispersion_cm-1": {"(ζ, 0, 0)": {"ζ = 0": [-109, -71, 0, 0, 0, 47, 60, 91, 92, 106, 108, 117, 125, 137, 138, 152, 161, "…", 3095, 3509, 3511, 3515, 3523], "ζ = 1/2*": [-120, -82, 37, 62, 68, 74, 80, 85, 91, 100, 114, 117, 127, 128, 145, "…", 3095, 3510, 3513, 3517, 3522], "ζ = 1": [-130, -97, 46, 65, 68, 70, 91, 104, 109, 110, 114, 115, 132, 144, 153, "…", 3095, 3510, 3517, 3518, 3520]}, "(0, ζ, 0)": {"ζ = 0": [-102, -71, 0, 0, 0, 47, 60, 90, 92, 106, 111, 117, 125, 137, 143, 152, 158, "…", 3095, 3509, 3511, 3521, 3533], "ζ = 1/2*": [-92, -64, 33, 62, 69, 78, 87, 89, 103, 113, 116, 120, 126, 133, 136, "…", 3095, 3510, 3512, 3518, 3529], "ζ = 1": [-130, -97, 46, 65, 68, 70, 91, 104, 109, 110, 114, 115, 132, 144, 153, "…", 3095, 3510, 3517, 3518, 3520]}, "(0, 0, ζ)": {"ζ = 0": [-109, -71, 0, 0, 0, 47, 60, 90, 92, 106, 108, 120, 125, 137, 138, 152, 161, "…", 3095, 3509, 3511, 3515, 3530], "ζ = 1/4*": [-113, -67, 20, 22, 36, 47, 56, 87, 93, 104, 112, 118, 125, 137, 140, "…", 3095, 3509, 3511, 3515, 3530], "ζ = 1/2": [-117, -65, 27, 36, 42, 48, 62, 83, 93, 105, 112, 113, 127, 137, 141, "…", 3095, 3509, 3511, 3515, 3530]}}, "density_of_states": {"bin_width_cm-1": 200, "percent_of_modes": [20, 19, 9, 6, 5, 7, 7, 10, 3, 0, 0, 0, 0, 0, 0, 7, 0, 4], "percent_imaginary": 1.9}, "mean_frequency_cm-1": null, "zero_point_energy_meV_per_atom": null, "vibrational_entropy_J_per_K_mol_atoms": null, "isochoric_heat_capacity_J_per_K_mol_atoms": null}, "structure": {"cell": {"a": 9.07, "b": 9.742, "c": 8.84, "beta": 119.51}, "sites": [["Tb", "4i", 0.1002, 0, 0.2368], ["H", "8j", 0.0497, 0.391, 0.2437], ["H", "8j", 0.1225, 0.3362, 0.958], ["H", "8j", 0.1693, 0.0778, 0.5856], ["C", "8j", 0.0874, 0.3755, 0.8287], ["C", "8j", 0.132, 0.2713, 0.7308], ["O", "4i", 0.2062, 0, 0.5423], ["O", "4i", 0.3255, 0, 0.16], ["O", "8j", 0.0793, 0.15, 0.7208], ["O", "8j", 0.2188, 0.3091, 0.6634], ["F", "4g", 0, 0.1319, 0]], "relaxed_in": "r²SCAN+rVV10", "starting_structure": "a measured one from the Crystallography Open Database"}, "ground_state": {"method": "r²SCAN+rVV10", "program": "our DFT code", "energy_above_hull_meV_per_atom": 132, "magnetic_order_without_4f_moments": "none"}, "notes_on_the_results": {"notes": ["There are imaginary modes at 6 of the 6 wavevectors that were calculated. The lowest calculated mode is 130i cm⁻¹ at the zone-boundary point q = (1, 0, 0) ≡ (0, 1, 0). It has 44% of its kinetic energy on H, 35% on O and 14% on C. H moves furthest. So the crystal would distort at 0 K, unless zero-point motion prevents it. Heat can make such a structure stable, which harmonic phonons can't show.", "The sums over the modes don't count as values, since they need every mode to be real. With every imaginary mode, which is 1.9% of all, taken as a real one of the same size, the sums over the zone give a mean frequency of 950 cm⁻¹, a zero-point energy of 176.6 meV per atom, and at 298 K an entropy of 13.6 and a heat capacity of 12.1 J/(K·mol of atoms). The lowest gap in the spectrum runs from 408 to 417 cm⁻¹.", "The remaining notes are on the crystal's structure and ground state.", "Its volume ends 6% smaller than in the measured structure from which it began. The calculation leaves out thermal and zero-point expansion."]}, "run_times": {"this_property": ["Our DFT code, r²SCAN+rVV10 single point, 256 runs: from 12 s (36 atoms, 4×4×4 k-mesh) to 85 s (72 atoms, 32 k-points) on 16 vCPUs, summing to 2.3 h.", "Our DFT code, r²SCAN DFPT permittivity and Born charges with their ground state (36 atoms, 32 k-points): 2.3 min on 16 vCPUs (AMD EPYC).", "phonopy, phonon spectrum and thermal properties from given force constants (36 atoms): 16 s on 4 vCPUs (AMD EPYC).", "phonopy, phonon density of states from given force constants (36 atoms): 6 s on 4 vCPUs (AMD EPYC).", "phonopy, phonon dispersion from given force constants (36 atoms): 2 s on 4 vCPUs (AMD EPYC).", "Together these used 37 vCPU-hours."]}}